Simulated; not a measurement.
{"formula": "WMo3Se4S4", "space_group": "P-6m2", "property": "effective masses", "method": {"name": "r²SCAN+rVV10 without spin–orbit coupling or phonons, as the bare bands' conductivity masses, averaged over each edge's carriers at 300 K", "program": "The DFT code and BoltzTraP2 26.3.1", "known_error": "In our tests against HSE06 with spin–orbit coupling, r²SCAN's mean masses were 8% off for the electrons of 12 semiconductors and 13% off for the holes of nine, which were mostly too light."}, "notes": ["A carrier's mass is the harmonic mean over directions.", "The distance to the next band is the least at one k-point, among the states within 0.1 eV of the edge.", "Spin–orbit coupling on its heavy atoms can change the masses markedly.", "Values are capped at 50 mₑ. A heavier mass is only rough, and the interpolation's noise can make it far too light.", "The remaining notes are on the crystal's structure and ground state.", "With spin–orbit coupling a gap in r²SCAN+rVV10 is usually too narrow, so it needn't be nearer the real one than the gap without."], "caution": "Some of these results are doubtful; see the notes after them.", "values": {"electron_mass_mₑ": 0.64, "electron_masses_by_direction_mₑ": {"in the ab plane": 0.43, "along c": "over 50"}, "electron_density_of_states_mass_mₑ": 2.0, "effective_density_of_conduction_states_at_300_K_per_cm3": 6.9e+19, "conduction_bottom_at": "K", "distance_to_the_next_conduction_band_eV": 0.0, "hole_mass_mₑ": 0.99, "hole_masses_by_direction_mₑ": {"in the ab plane": 0.72, "along c": 3.8}, "hole_density_of_states_mass_mₑ": 0.99, "effective_density_of_valence_states_at_300_K_per_cm3": 2.5e+19, "valence_top_at": "Γ", "distance_to_the_next_valence_band_eV": 0.08}, "structure": {"cell": {"a": 3.236, "c": 25.546}, "sites": [["W", "1a", 0, 0, 0], ["Mo", "1b", 0, 0, 0.5], ["Mo", "2h", "1/3", "2/3", 0.2501], ["Se", "2h", "1/3", "2/3", 0.0661], ["Se", "2h", "1/3", "2/3", 0.4342], ["S", "2g", 0, 0, 0.19], ["S", "2g", 0, 0, 0.3103]], "relaxed_in": "r²SCAN+rVV10", "starting_structure": "a calculated one from the Alexandria database"}, "ground_state": {"method": "r²SCAN+rVV10", "program": "dft", "energy_above_hull_meV_per_atom": 29, "magnetic_order": "none"}, "notes_on_the_results": {"notes": ["Electrons, whose edge lies at K: 0.43 mₑ in the ab plane and 45000 along c, with a harmonic mean of 0.64. Their density-of-states mass, with all bands and valleys, is 1.96 mₑ. Two bands meet at the edge, to within 5 meV.", "HSE06 puts the valence top at K, so the holes' masses may differ from these.", "With spin–orbit coupling the valence top is at K, so the holes' masses may differ from these.", "The remaining notes are on the crystal's structure and ground state.", "The crystal's relaxation began in space group P3m1 with 12 atoms in the primitive cell, and ended within 0.03 Å of the higher symmetry of space group P-6m2.", "Another structure of this formula, one from the Materials Project in space group P3m1, lies 15 meV per atom below the crystal.", "At its size, the gap in r²SCAN+rVV10 is typically 20 to 40% too narrow, by our tests, and can be under half the real one."]}, "run_times": {"this_property": ["r²SCAN+rVV10 single point with band energies, 5 runs (12 atoms, 200 k-points): from 10 s (bands at 42 k-points) to 39 s (bands at 320 k-points) on 16 vCPUs (AMD EPYC), summing to 96 s.", "r²SCAN+rVV10 single point with band energies, 2 runs (12 atoms, 200 k-points): 22 s (bands at 1 k-point) and 25 s (bands at 8 k-points) on 4 vCPUs (AMD EPYC).", "BoltzTraP2, band interpolation and Boltzmann transport (12 atoms, 5 bands, 171 irreducible k-points): 16 s on 4 vCPUs (AMD EPYC).", "Together these used 30 vCPU-minutes."]}}